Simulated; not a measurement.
{"property": "capture of carriers at a defect's level", "host": "Hf₀.₅Zr₀.₅O₂ in hafnia's polar orthorhombic form, with Hf and Zr in alternate (001) planes", "formula": "HfZrO4", "space_group": "Pc", "defect": "Cu on a site of Hf", "symbol": "Cu_Hf", "level": "(+2/+1)", "method": "Every value is calculated by DFT, and not measured, in our plane-wave PAW DFT code. Each is under its method's name: the screened hybrid HSE06; DD-r²SCAN, which is r²SCAN with a share of 1/ε∞ = 0.205 of unscreened exact exchange; the middle-range hybrid HISS; or plain r²SCAN, whose gap is too narrow. The cell has 144 sites, on r²SCAN's lattice, with one mean-value k-point and smooth cutoffs centred on 510 eV (HSE06 and HISS) and 540 eV (DD-r²SCAN and r²SCAN). Each charge's start came from a search of many sites, shapes and spins in r²SCAN and HSE06. HSE06 relaxed those starts. To find two states that a downhill path joins, one charge's structure is then given the other charge and relaxed. Each method relaxed both states at those spins, and followed each along the line through the minima, with closed shells kept unpolarised. Lower electronic states were searched for at both minima's structures, and not at the other points. The points take a looser SCF tolerance than the default, which moved a test's energy by under 0.2 meV. Where the carrier leaves its orbital on the defect, the difference of the two curves is extended as a straight line. Levels have Kumagai and Oba's correction (Phys. Rev. B 89, 195205), and count from that method's own band edges. The ions beyond the cell are added, as a second vibration that a point charge displaces, to the relaxation energies, Huang–Rhys factors, light, barriers and cross-sections. Cross-sections follow Alkauskas, Yan and Van de Walle (Phys. Rev. B 90, 075202), on each method's anharmonic curves. All take HSE06's electron–phonon coupling with the bands within 26 meV of the edge, uncorrected for the cell's charge, and a point charge's Sommerfeld factor at HSE06's harmonic mean mass. That analysis is by our own code. There is no spin–orbit coupling, dispersion term, vibrational entropy or narrowing of the gap by vibrations.", "lab_check": {"result": "This kind missed most of the marks that were set before it was compared with measurements. Only its levels passed. The figures are HSE06's, mostly for Si, Ge and GaN, and no gate oxide or silicon nitride was checked.", "levels": "Passed in HSE06 and DD-r²SCAN, and missed in the other two. 55 of 57 were found, and missed by 0.13 eV on average (10% of the gap), and by up to 0.67. DD-r²SCAN's missed by 0.13, HISS's by 0.18 and r²SCAN's by 0.28. Differences within a host missed by 0.14 eV, which is 90% of their mean size, though those over 0.2 eV had the right sign in 93% of pairs. The only three in oxides (Ga₂O₃ and ZnO) were all about 0.4 eV too shallow (34 to 71% of their depth). HSE06's gaps of GaN and AlN are 8% too narrow, and the other hybrids' 5 to 16% too wide. Oxides' gaps may be further off.", "relaxation_energies": "Missed. 20 were too large by 0.17 eV on average (53% of the measured mean), as an offset and not a factor, and the other hybrids' were larger still. In GaN about 0.07 eV of that comes from how the measured ones are defined. Changes within a host were good to 28%, and those over 0.1 eV had the right sign in 96% of pairs. Ten phonon energies were 37% too low, largely as they leave out the ions beyond the cell.", "light": "Missed. All 16 energies were too low, by 0.45 eV on average (17%; DD-r²SCAN's missed by 12% and HISS's by 11%) and by up to 1.3 in ZnO, though changes over 0.2 eV within a host all had the right sign. Ten widths in GaN were within 11% on average, but their order was unreliable.", "cross_sections": "Missed badly. 30 of 44 got a value. The 16 that release under three times their relaxation energy were off by a median factor of 10, and by up to 10⁵. The other 14 were off by a median factor of about 6,000, and by up to 10¹⁰ or more, nearly all too low, as were all 7 at attractive centres.", "barriers": "Missed. The cross-sections' own had a value for only 11, which missed by 0.02 eV on average, or as much as their size. Of the 16 classical barriers on the curves, 8 were under 0.1 eV, and the rest were 0.12 to 2.3 eV. So a high barrier or a small cross-section here doesn't show that the real capture is slow."}, "known_error": "A random sample, of 69 levels of 25 defects, was repeated in HSE06 in a cell about twice as large, at one k-point. In gaps over 2 eV the levels moved by 0.3% of the gap on average, the relaxation energies by 1.5% of their mean and the barriers by 5% of theirs. In narrower gaps those were 1.3%, 7% and 27%, the last mostly in a few cases. Cross-sections typically moved under twofold, but at worst by over 10⁵ (in Ge). By the later, fuller set of those repeats, about one in nine distances between the minima, and one in seven Huang–Rhys factors, moved by 10% or more. Searching 26 crossings in all coordinates changed their barriers by about 20% of their mean, and lowered 5 by over 0.1 eV. In a small cell, VASP's HSE06 repeated 172 sums of the two relaxation energies to 0.3% of their mean in the wider gaps, and to 0.5% in the narrower. In one more it ended in another electronic state, and was 55% higher. A barrier that rests on an extended curve is rough. Searching 47 defects again, with three times the random moves, found a state that was over 0.1 eV lower at 5 of their 154 stable charges (3%), all in oxides.", "definitions": "Q is the mass-weighted distance along the straight line from the higher charge's minimum (x = 0) to the lower's (x = 1). A charge's relaxation energy is its energy at the other's structure above its own minimum. Its phonon energy is from the cell's curvature along Q about that minimum, and its Huang–Rhys factor counts the phonons in its relaxation. A barrier on the curves is the least classical energy at which the two states meet, with the carrier at its band's edge. Tunnelling or a crossing off the line can make a real activation energy far lower, and a repulsive centre's field adds to it. Marcus's is (released − λ)²/4λ, for the mean relaxation energy λ, where the two are within twofold. A capture is inverted if it releases more than the final charge's relaxation energy. Light's energies are vertical ones, between the level and that band's edge. They're given where they lie in the gap and both charges keep the carrier on the defect, and don't show that it glows. A width is at half height, for a Gaussian. It takes one vibration along the line for all those in the cell, and so is narrower than they would give wherever soft and stiff ones both take part. A cross-section is for direct capture by many phonons alone, into one final structure, and is the coefficient over √(3kT/m), with the density-of-states mass. It leaves out capture through excited or hydrogen-like states, other vibrations, Auger capture and light, so a real one can be far larger. The carrier is taken to be in its band, though many oxides trap holes by themselves. A host's atom between the sites, with an empty site beside it, has sometimes just swung aside by about 1 Å, with its bonds whole. A small v is a vacancy.", "notes_with_values_in_HSE06_unless_they_name_another_method": ["In this host HSE06 traps a hole with no defect, about 0.35 eV from its band's edge. So a defect binds one only by as much as its level is deeper than that.", "Some of these results are doubtful; see the notes after them."], "band_gap_eV": {"HSE06": 5.62, "DD-r²SCAN": 6.33, "HISS": 6.49, "r²SCAN": 4.47}, "level_above_valence_band_eV": {"HSE06": 0.37, "DD-r²SCAN": 0.77, "HISS": 0.87, "r²SCAN": -0.2}, "distance_between_the_minima_u½Å": {"HSE06": 3.2, "DD-r²SCAN": 3.31, "HISS": 3.45, "r²SCAN": 1.87}, "longest_move_of_an_atom_Å": {"HSE06": 0.16, "DD-r²SCAN": 0.17, "HISS": 0.17, "r²SCAN": 0.08}, "part_of_each_relaxation_energy_from_ions_beyond_the_cell_eV": 0.29, "states": [{"charge": 2, "net_spin_μB": 3, "structure_in_HSE06": "One Cu lies 0.35 Å from a 7-fold site of Hf, with 6 O at 1.94 to 2.21 Å.", "relaxation_is_a_rough_one_from_an_extended_curve_in": "HSE06, DD-r²SCAN and r²SCAN", "relaxation_energy_eV": {"HSE06": 0.95, "DD-r²SCAN": 1.12, "HISS": 1.3, "r²SCAN": 0.38}, "phonon_energy_meV": {"HSE06": 26, "DD-r²SCAN": 26, "HISS": 27, "r²SCAN": 18}, "Huang_Rhys_factor": {"HSE06": 29.0, "DD-r²SCAN": 35.0, "HISS": 40.0, "r²SCAN": 8.4}}, {"charge": 1, "net_spin_μB": 4, "structure_in_HSE06": "One Cu lies 0.36 Å from a 7-fold site of Hf, with 6 O at 1.94 to 2.24 Å.", "relaxation_is_a_rough_one_from_an_extended_curve_in": "HSE06", "relaxation_energy_eV": {"HSE06": 1.24, "DD-r²SCAN": 1.32, "HISS": 1.43, "r²SCAN": 0.51}, "phonon_energy_meV": {"HSE06": 29, "DD-r²SCAN": 29, "HISS": 29, "r²SCAN": 30}, "Huang_Rhys_factor": {"HSE06": 36.0, "DD-r²SCAN": 39.0, "HISS": 42.0, "r²SCAN": 11.0}}], "electron_capture": {"reaction": "Cu_Hf(+2) + e⁻ → Cu_Hf(+1)", "centre": "attractive", "energy_released_eV": {"HSE06": 5.25, "DD-r²SCAN": 5.56, "HISS": 5.63, "r²SCAN": 4.67}, "barrier_rests_on_an_extended_curve_in": "HSE06, DD-r²SCAN, HISS and r²SCAN", "barrier_on_the_curves_eV": {"HSE06": "over 2.5", "DD-r²SCAN": "over 2.5", "HISS": "over 2.5", "r²SCAN": "over 2.5"}, "Marcus's_barrier_eV": {"HSE06": "over 2.5", "DD-r²SCAN": "over 2.5", "HISS": "over 2.5", "r²SCAN": "over 2.5"}, "emitted_light_eV": {"DD-r²SCAN": 4.24, "HISS": 4.2, "r²SCAN": 4.16}, "its_width_at_0_K_eV": {"DD-r²SCAN": 0.54, "HISS": 0.55, "r²SCAN": 0.38}, "no_cross_section": "No usable electron–phonon coupling was obtained."}, "hole_capture": {"reaction": "Cu_Hf(+1) + h⁺ → Cu_Hf(+2)", "centre": "repulsive", "energy_released_eV": {"HSE06": 0.37, "DD-r²SCAN": 0.77, "HISS": 0.87, "r²SCAN": -0.2}, "barrier_rests_on_an_extended_curve_in": "DD-r²SCAN, HISS and r²SCAN", "barrier_on_the_curves_eV": {"DD-r²SCAN": 0.03, "HISS": 0.04}, "Marcus's_barrier_eV": {"HSE06": 0.12, "DD-r²SCAN": 0.04, "HISS": 0.04, "r²SCAN": 0.24}, "absorbed_light_that_frees_the_carrier_eV": {"DD-r²SCAN": 2.09, "HISS": 2.29, "r²SCAN": 0.3}, "no_cross_section": "No usable electron–phonon coupling was obtained."}, "agreement_between_methods": {"the_level_lies": {"in the gap's lower half": "HSE06, DD-r²SCAN and HISS", "outside the gap": "r²SCAN"}, "the_lower_barrier_on_the_curves_is": {"the hole's": "HSE06, DD-r²SCAN, HISS and r²SCAN"}, "the_electron's_capture_is": {"inverted": "HSE06, DD-r²SCAN, HISS and r²SCAN"}, "the_hole's_capture_is": {"not inverted": "HSE06, DD-r²SCAN, HISS and r²SCAN"}, "range_of_λ_among_the_hybrids_as_percent_of_its_mean": 22}, "atoms_in_HSE06": {"orbital_that_takes_the_carrier": "By Löwdin's projections at x = 0.5 and one k-point, which can make like atoms differ, it has 60% on O7 (mostly p), 10% on O10 (mostly p) and 7% on O8 (mostly p), and 9% on the half of the atoms that is furthest from the defect.", "bonds_and_near_distances_that_change_most_Å_from_+2_to_+1": ["Zr1–O7 2.288 → 2.134", "Hf1–O7 2.267 → 2.144", "Hf2–O11 2.127 → 2.244", "Hf2–O7 2.136 → 2.022", "Zr1–O9 2.207 → 2.304", "O10–Hf3 2.188 → 2.112"], "columns": "atom | place at x = 0, in Å from the defect's middle | move to x = 1, in Å | moments at x = 0 and 1, in μB | Bader charges likewise", "nearest_atoms": ["Cu1 | 0.00 0.00 0.00 | -0.01 -0.01 0.01 | 1.06 1.05 | 1.51 1.50", "O1 | 0.34 -1.05 1.60 | 0.00 0.00 0.01 | 0.23 0.24 | -1.21 -1.20", "O2 | 1.09 1.28 0.99 | 0.00 0.00 0.00 | 0.20 0.20 | -1.25 -1.25", "O3 | -1.49 0.94 0.89 | 0.00 -0.01 0.02 | 0.17 0.18 | -1.25 -1.25", "O4 | -0.98 -1.51 -0.95 | 0.00 -0.01 0.00 | 0.95 0.95 | -0.74 -0.74", "O5 | 1.51 -1.06 -0.94 | -0.01 -0.01 0.00 | 0.89 0.88 | -0.78 -0.78", "O6 | 0.84 1.33 -1.55 | 0.06 -0.03 -0.01 | 0.07 0.08 | -1.32 -1.33", "Hf1 | -2.88 2.21 -0.27 | 0.07 0.07 -0.04 | 0.00 0.00 | 2.78 2.78", "Zr1 | -0.51 2.22 -2.88 | -0.01 0.05 0.11 | 0.00 0.00 | 2.75 2.76", "O7 | -1.10 3.40 -1.01 | 0.01 -0.06 0.00 | -0.75 0.00 | -0.87 -1.37", "O8 | 1.49 3.99 -1.01 | 0.06 0.00 0.00 | -0.04 0.00 | -1.35 -1.37", "O9 | 1.06 1.31 -4.14 | 0.01 0.00 0.01 | 0.00 0.00 | -1.37 -1.38", "Hf2 | -0.13 5.14 -0.25 | -0.06 -0.14 -0.04 | 0.00 0.00 | 2.78 2.78", "O10 | -3.63 3.94 -1.04 | -0.09 0.02 0.00 | -0.08 0.00 | -1.34 -1.38", "O11 | 1.07 6.38 0.99 | -0.01 -0.02 -0.01 | 0.00 0.00 | -1.38 -1.39", "Hf3 | -5.41 4.97 -0.29 | -0.01 0.00 -0.01 | 0.00 0.00 | 2.79 2.78"]}, "curves_in_HSE06": {"columns": "x | Q in u½Å | the cell's energy in eV above its own minimum, of Cu_Hf(+2) | of Cu_Hf(+1). Brackets mark a point that the curve leaves out, as one charge's electrons are changing their state there or before it, and a dash one that wasn't obtained.", "points": ["-1.75 | -5.60 | 2.601 | (3.278)", "-1.29 | -4.12 | 1.402 | (2.078)", "-0.85 | -2.71 | 0.604 | (1.284)", "-0.42 | -1.35 | 0.148 | (0.835)", "0.00 | 0.00 | 0.000 | (0.692)", "0.25 | 0.80 | 0.050 | 0.549", "0.50 | 1.60 | 0.191 | 0.248", "0.75 | 2.40 | 0.394 | 0.063", "1.00 | 3.20 | (0.551) | 0.000", "1.37 | 4.39 | (0.716) | 0.149", "1.75 | 5.58 | – | 0.613", "2.11 | 6.76 | – | 1.415", "2.49 | 7.96 | – | 2.618"]}, "host_crystal": {"primitive_cell_Å": ["0.0000 5.0511 0.0000", "-0.0077 0.0000 5.0781", "5.2654 0.0000 -0.0080"], "supercell_matrix": [[-2, 1, -1], [1, -2, -1], [-1, -2, 1]], "nearest_image_Å": 12.5, "means_over_directions_in_r²SCAN": {"optical_permittivity": 4.88, "static_permittivity": 23.6, "mean_longitudinal_optical_phonon_meV": 83}, "masses_of_one_band_and_valley_in_HSE06": {"electron": {"density_of_states": 1.8, "harmonic_mean": 1.8}, "hole": {"density_of_states": 2.5, "harmonic_mean": 1.7}}}, "notes_on_the_results": {"notes_with_values_in_HSE06_unless_they_name_another_method": ["This Cu_Hf(+2) lies 0.29 eV above the lowest that was found at that charge, and so is metastable. The level between the two charges' lowest states is at 0.65 eV from the valence band's edge.", "The search for starts, in HSE06 or r²SCAN, met a state well under its own lowest Cu_Hf(+2), at this charge or another, in which the host had rearranged further or another defect had formed. That state wasn't taken as a start.", "Cu_Hf(+2) has opposed moments, and may be a broken-symmetry stand-in for its true spin state.", "Cu_Hf(+1) is never the lowest charge (a negative U), by at least 0.08 eV: +2 and 0 are equal at 0.57 eV from the valence band's edge.", "The search for starts, in HSE06 or r²SCAN, met a state well under its own lowest Cu_Hf(+1), at this charge or another, in which the host had rearranged further or another defect had formed. That state wasn't taken as a start.", "In the search for starts Cu_Hf(+1) had another spin within 0.1 eV, so its spin is undecided.", "In HSE06, DD-r²SCAN, HISS and r²SCAN Cu_Hf(+1) changes its electronic state on the way to the conduction band, probably as its remaining hole hops to the carrier's atom. Its curve is extended from before that change.", "In HISS the carrier changes its orbital on the defect between the minima. The curves keep to one orbital, so barriers beyond that change are less sure.", "In r²SCAN the level lies outside the gap, so one of the two charges would give up its carrier to a band.", "With no defect, this host traps two holes in HSE06 as an O–O bond, and this level is little deeper than that, if at all. "]}, "run_times": ["HSE06 relaxation and search for lower electronic states in our DFT code, 4 runs (144 atoms): 44 to 82 s each on one H100.", "HSE06 in our DFT code: both charges' relaxations, the points of both curves, and the searches for lower electronic states (144 atoms): 338 s on one H100.", "HSE06 relaxation of the perfect supercell, and band edges in the primitive cell, in our DFT code (144 atoms): 24 s on one H200.", "DD-r²SCAN in our DFT code: both charges' relaxations, the points of both curves, and the searches for lower electronic states (144 atoms): 421 s on one H100.", "DD-r²SCAN relaxation of the perfect supercell, and band edges in the primitive cell, in our DFT code (144 atoms): 24 s on one H200.", "HISS in our DFT code: both charges' relaxations, the points of both curves, and the searches for lower electronic states (144 atoms): 427 s on one H100.", "HISS relaxation of the perfect supercell, and band edges in the primitive cell, in our DFT code (144 atoms): 34 s on one H200.", "r²SCAN in our DFT code: both charges' relaxations, the points of both curves, and the searches for lower electronic states (144 atoms): 1,309 s on 32 vCPUs (AMD EPYC).", "r²SCAN relaxation of the perfect supercell, and band edges in the primitive cell, in our DFT code (144 atoms): 17 s on 32 vCPUs (AMD EPYC)."]}